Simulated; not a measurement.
{"formula": "EuIrP", "space_group": "P2_13", "property": "magnetic ordering temperature, exchange couplings and magnons", "method": {"name": "r²SCAN+U (U = 5.4 eV on Eu) linear response, with a classical Monte Carlo", "program": "The DFT code and UppASD 6.0.2"}, "notes": ["These values belong to the calculated collinear order, which may well not be the real one, and another order would have others.", "The spins are turned slightly, with all the electrons free to relax, and the energy is mapped on E = −Σ J e·e over pairs of unit vectors, so a positive J favours parallel spins.", "The model leaves out anisotropy, which can hold a collinear order against a small gain.", "The Curie–Weiss temperature is much rougher than an ordering temperature, and can have the wrong sign where couplings compete.", "A coupling's neighbours are the number of such pairs that an atom of its first site has, on average.", "The values leave out spin–orbit coupling.", "The remaining notes are on the crystal's structure and ground state.", "r²SCAN puts Eu's filled 4f levels too high, which narrows the gap of a compound of divalent Eu or closes it, and its volume can be 5% too small. It also binds trivalent Eu too weakly, by about 0.6 eV for each Eu atom beyond its usual error, in our test against measurement.", "r²SCAN can choose the wrong magnetic order in a metal."], "caution": "Some of these results are doubtful; see the notes after them.", "structure": {"cell": {"a": 6.252}, "sites": [["Eu", "4a", 0.1114, 0.1114, 0.1114], ["Ir", "4a", 0.4147, 0.4147, 0.4147], ["P", "4a", 0.8323, 0.8323, 0.8323]], "relaxed_in": "r²SCAN", "starting_structure": "a calculated one from the Materials Project"}, "values": {"curie_temperature_K": null, "mean_field_temperature_K": null, "curie_weiss_temperature_K": 18, "model_keeps_the_order": false, "magnon_bandwidth_meV": null, "mean_spins_with_what_they_induce_μB": {"Eu": 7.01}, "chief_couplings": [{"pair": "Eu–Eu", "distance_Å": 3.84, "neighbours": 6, "J_meV": 0.81}, {"pair": "Eu–Eu", "distance_Å": 5.67, "neighbours": 6, "J_meV": -0.28}, {"pair": "Eu–Eu", "distance_Å": 6.03, "neighbours": 6, "J_meV": 0.25}, {"pair": "Eu–Eu", "distance_Å": 6.25, "neighbours": 6, "J_meV": 0.08}, {"pair": "Eu–Eu", "distance_Å": 7.33, "neighbours": 6, "J_meV": -0.08}, {"pair": "Eu–Eu", "distance_Å": 8.44, "neighbours": 6, "J_meV": 0.08}]}, "ground_state": {"method": "r²SCAN", "program": "dft", "energy_above_hull_meV_per_atom": 0, "magnetic_order": "ferromagnetic", "kind_of_order_is_decided_in_this_method": false}, "notes_on_the_results": {"notes": ["Europium's couplings are weak, so they can be sensitive to the PAW data, to the U, and to the orbitals on which that acts, which here are orthogonalised pseudo-atomic ones.", "In this calculation it is a metal.", "All of one atom's couplings add up to: Eu +4.61 meV. The model fades them out between 12 and 24 Å, and each sum is of the faded ones, though the chief couplings are given whole.", "Cooled in UppASD, the model ends in a spiral with a period of about 38 Å, 0.03 meV per spin below this order. That gain is 1.4% of the cooled state's energy. In that state the Eu–Eu pairs at 3.84 Å that are parallel in this order have a mean cosine of +0.90, and the Eu–Eu pairs at 5.67 Å that are parallel in this order have a mean cosine of +0.71.", "In a classical Monte Carlo (UppASD) the cooled state orders at 6.6 K, against 18 K in mean field. Since that state isn't the collinear order that was calculated, neither of its temperatures is given as a value. Couplings from small turns may not hold so far from the calculated order, so they suggest only that turning some spins would lower it.", "The response is on a k-mesh of 432 points, with a smearing of 0.1 eV.", "A metal's distant couplings converge slowly. In our test on 142 metals of up to 16 atoms, by the force theorem, a k-mesh 1.5 times as fine, with the couplings faded out by 36 Å, changed the mean-field temperature by a median 1%. It changed those stiffnesses and magnon speeds that we would give as values by a median 3%, and one in ten by over 14%, and it reversed the order's stability against small turns in 9 of the metals.", "The remaining notes are on the crystal's structure and ground state.", "The magnetic order is undecided, since the lowest states are too close to rank with confidence."]}, "run_times": {"this_property": ["r²SCAN+U single point (12 atoms, 54 k-points, spin-polarised, light settings): 15 s on 4 vCPUs (AMD EPYC).", "r²SCAN+U single point with exchange couplings (12 atoms, 432 k-points, spin-polarised): 9.4 min on 60 vCPUs (Intel Xeon).", "UppASD, classical Heisenberg Monte Carlo temperature scan with the model's ground state (4 spins and 1,964 couplings per cell, supercells of some thousands of spins): 6.2 min on 2 vCPUs (AMD EPYC).", "Together these used 9.6 vCPU-hours."]}}